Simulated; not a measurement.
{"formula": "EuZr(BO3)2", "space_group": "R-3", "property": "magnetic ground state among collinear orders", "method": {"name": "r²SCAN", "program": "dft", "known_error": "On compounds whose moments are Eu's in our tests, it told rightly whether a magnet has a net moment or is an antiferromagnet in 40 of 65, gave a net moment to 25 of the 51 antiferromagnets, and gave moments to all 6 that have no magnetic order. Its competing phases and elements may have used any of our builds. Put on one zero, their energies agreed within 0.13 meV per atom in nine of ten, but about one magnetic run in fifty ended in another state."}, "notes": ["The moments are spins alone, and a site's is that within a sphere whose radius is about 0.4 of its atom's shortest bond.", "r²SCAN can make the volume of a compound of divalent Eu 5% too small.", "r²SCAN puts europium's filled 4f states too high, so the real gap may be much wider than r²SCAN's."], "caution": "Some of these results are doubtful; see the notes after them.", "values": {"magnetic_order": "ferromagnetic", "kind_of_order_is_decided_in_this_method": false, "net_moment_μB_per_formula_unit": 7.0, "magnetisation_T": 0.67, "site_moments_μB": {"Eu": 6.77}, "list_of_orders": [{"order": "parallel spins", "energy_meV_per_magnetic_atom": 0}, {"order": "spins opposed in none of the Eu–Eu pairs at 5.04 Å and all at 6.25 Å", "energy_meV_per_magnetic_atom": 0.5}, {"order": "spins opposed in 2/3 of the Eu–Eu pairs at 5.04 Å and 2/3 at 6.25 Å", "energy_meV_per_magnetic_atom": 0.5}, {"order": "spins opposed in 2/3 of the Eu–Eu pairs at 5.04 Å and 1/3 at 6.25 Å", "energy_meV_per_magnetic_atom": 0.6}]}, "structure": {"cell": {"a": 5.043, "c": 16.598}, "sites": [["Eu", "3a", 0, 0, 0], ["Zr", "3b", 0, 0, 0.5], ["B", "6c", 0, 0, 0.2406], ["O", "18f", 0.038, 0.4247, 0.9083]], "relaxed_in": "r²SCAN", "starting_structure": "a calculated one, made by putting other elements into a structure from the Materials Project or the Crystallography Open Database and relaxing it with the learned potential PET-OMat"}, "ground_state": {"method": "r²SCAN", "program": "dft", "energy_above_hull_meV_per_atom": 0}, "notes_on_the_results": {"notes": ["By their coarse meshes of k-points, the list's energies can be several meV off.", "The lowest orders that were compared lie within 1 meV per magnetic atom of each other, so in this method the crystal would order only below about 10 K, if at all, unless other pairs of spins couple more strongly.", "The magnetic order is undecided, since the lowest states are too close to rank with confidence. One of them has opposed spins and no net moment, and the values are for another.", "This is the lowest state found from four collinear starts. The list's distances and energies, per Eu, are from rougher runs with fewer k-points, on the structure relaxed from parallel spins. With the full k-points, and relaxed only where that promised a gain, the best other state lies 0.5 meV per Eu higher. The gap depends on the order: in r²SCAN and on the same k-points, another state, with opposed spins and no net moment, has a gap that is 0.06 eV wider."]}}